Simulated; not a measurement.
{"series": "Wet etching by H₂O₂, as an oxidant, with no further water molecules: M(OH)₂ with two M′H₃ groups, one of which leaves", "what_changes": "the elements M and M′", "about": "These values are gathered from the members' own records, and the series may have further members that aren't given here. A pair of members is compared in the methods that have both. The methods disagree on it if two put it in opposite orders, each by more than any stated margin, and it's otherwise too close to tell if one is within that margin. Signs are counted likewise. A percentage is null where the mean size is within the margin. Agreement between methods doesn't show that they're right.", "quantities": [{"quantity": "the free-energy barrier at 25 °C, in kJ/mol, as the largest rise from the separate reactants, their complex or an intermediate", "methods_and_checks": ["Each cluster is a free molecule, whose name gives the bond that breaks after a dash, or as atoms 1 and 2 of its SMILES, and one step's rate isn't a film's etch rate. The functionals' values are def2-TZVPD single points by PySCF 2.15.1, in SMD water unless another continuum is named, on B3LYP-D4's structures, which a learned potential proposed, and with B3LYP-D4's vibrations. Any CCSD(T) is Psi4 1.11's DLPNO, with MP2's correction to the basis limit and ωB97M-V's solvation. The separate reactants are the cluster alone, and the etchant with its waters, each at 1 mol/L but for water, which is pure. Every method's barrier is along the path whose top is the lowest found by ωB97M-V, though it may start from a minimum beside that path, and every method's highest free energy is on that same path, which needn't be the lowest by the other methods. These calculations missed their check against measurements. ωB97M-V's barriers are 13 kJ/mol (17%) off on average for molecules in water, and order 49 of 53 clearly different pairs rightly, but its differences are about as far off as the measured ones are large. Against films' etch rates it's 27 kJ/mol (30%) off for Si, Ge and their compounds, and 44 (54%) too low for metals' oxides. It orders only 24 of 35 clear pairs of films rightly, and wrongly makes nitride faster than silica in dilute HF, and Ge slower than Si in H₂O₂.", "In our oxidations by peroxides, ωB97M-V is on average 14 kJ/mol (about 12% of the barrier) above CCSD(T) at 100 highest saddles whose O–O is over 1.7 Å, by up to 49, but on average level with it at 292 shorter ones. So a barrier with a long O–O is probably too high, and its choice between two mechanisms with unlike O–O lengths is unreliable.", "The products' complex is the lowest oxidised form that was found, which may lie further steps beyond the last saddle."], "members": [{"member": "Si(SiH₃)(OH)₂–SiH₃", "note": "Oxidation in one step.", "ωB97M-V": 135.0, "PBE0-D3(BJ)": 113.9, "r²SCAN-D4": 69.9, "LC-ωPBE-D3(BJ)": 162.7, "CCSD(T)": 114.0, "ωB97M-V in C-PCM": 136.3}, {"member": "Si(GeH₃)(OH)₂–GeH₃", "note": "Oxidation in one step.", "ωB97M-V": 132.9, "PBE0-D3(BJ)": 111.7, "r²SCAN-D4": 69.2, "LC-ωPBE-D3(BJ)": 159.8, "ωB97M-V in C-PCM": 134.3}, {"member": "Ge(SiH₃)(OH)₂–SiH₃", "note": "Oxidation in several steps.", "ωB97M-V": 110.2, "PBE0-D3(BJ)": 111.4, "r²SCAN-D4": 102.2, "LC-ωPBE-D3(BJ)": 129.6, "CCSD(T)": 121.4, "ωB97M-V in C-PCM": 112.8}], "agreement": {"margin": 4.0, "all methods": {"on_each_member's_sign": {"agree": 3, "disagree": 0}, "on_each_pair's_order": {"agree": 0, "disagree": 2, "too_close_to_tell": 1}}, "PBE0-D3(BJ) against ωB97M-V": {"on_each_member's_sign": {"agree": 3, "disagree": 0}, "on_each_pair's_order": {"agree": 0, "disagree": 0, "too_close_to_tell": 3}, "mean_difference": -13.7, "mean_absolute_difference_as_percent_of_the_mean_size": 11.5, "mean_absolute_difference_in_changes_between_members_as_percent_of_their_mean_size": 90.3}, "r²SCAN-D4 against ωB97M-V": {"on_each_member's_sign": {"agree": 3, "disagree": 0}, "on_each_pair's_order": {"agree": 0, "disagree": 2, "too_close_to_tell": 1}, "mean_difference": -45.6, "mean_absolute_difference_as_percent_of_the_mean_size": 36.2, "mean_absolute_difference_in_changes_between_members_as_percent_of_their_mean_size": 230.2}, "LC-ωPBE-D3(BJ) against ωB97M-V": {"on_each_member's_sign": {"agree": 3, "disagree": 0}, "on_each_pair's_order": {"agree": 2, "disagree": 0, "too_close_to_tell": 1}, "mean_difference": 24.7, "mean_absolute_difference_as_percent_of_the_mean_size": 19.6, "mean_absolute_difference_in_changes_between_members_as_percent_of_their_mean_size": 33.5}, "ωB97M-V in C-PCM against ωB97M-V": {"on_each_member's_sign": {"agree": 3, "disagree": 0}, "on_each_pair's_order": {"agree": 2, "disagree": 0, "too_close_to_tell": 1}, "mean_difference": 1.77, "mean_absolute_difference_as_percent_of_the_mean_size": 1.4, "mean_absolute_difference_in_changes_between_members_as_percent_of_their_mean_size": 5.2}, "CCSD(T) against ωB97M-V": {"on_each_member's_sign": {"agree": 2, "disagree": 0}, "on_each_pair's_order": {"agree": 0, "disagree": 1}, "mean_difference": -4.9, "mean_absolute_difference_as_percent_of_the_mean_size": 13.1, "mean_absolute_difference_in_changes_between_members_as_percent_of_their_mean_size": 129.8}}}, {"quantity": "the path's highest free energy above the separate reactants at 25 °C, in kJ/mol", "methods_and_checks": ["Each cluster is a free molecule, whose name gives the bond that breaks after a dash, or as atoms 1 and 2 of its SMILES, and one step's rate isn't a film's etch rate. The functionals' values are def2-TZVPD single points by PySCF 2.15.1, in SMD water unless another continuum is named, on B3LYP-D4's structures, which a learned potential proposed, and with B3LYP-D4's vibrations. Any CCSD(T) is Psi4 1.11's DLPNO, with MP2's correction to the basis limit and ωB97M-V's solvation. The separate reactants are the cluster alone, and the etchant with its waters, each at 1 mol/L but for water, which is pure. Every method's barrier is along the path whose top is the lowest found by ωB97M-V, though it may start from a minimum beside that path, and every method's highest free energy is on that same path, which needn't be the lowest by the other methods. These calculations missed their check against measurements. ωB97M-V's barriers are 13 kJ/mol (17%) off on average for molecules in water, and order 49 of 53 clearly different pairs rightly, but its differences are about as far off as the measured ones are large. Against films' etch rates it's 27 kJ/mol (30%) off for Si, Ge and their compounds, and 44 (54%) too low for metals' oxides. It orders only 24 of 35 clear pairs of films rightly, and wrongly makes nitride faster than silica in dilute HF, and Ge slower than Si in H₂O₂.", "In our oxidations by peroxides, ωB97M-V is on average 14 kJ/mol (about 12% of the barrier) above CCSD(T) at 100 highest saddles whose O–O is over 1.7 Å, by up to 49, but on average level with it at 292 shorter ones. So a barrier with a long O–O is probably too high, and its choice between two mechanisms with unlike O–O lengths is unreliable.", "The products' complex is the lowest oxidised form that was found, which may lie further steps beyond the last saddle."], "members": [{"member": "Si(SiH₃)(OH)₂–SiH₃", "ωB97M-V": 135.0, "PBE0-D3(BJ)": 113.9, "r²SCAN-D4": 69.9, "LC-ωPBE-D3(BJ)": 162.7, "CCSD(T)": 114.0, "ωB97M-V in C-PCM": 136.3}, {"member": "Si(GeH₃)(OH)₂–GeH₃", "ωB97M-V": 132.9, "PBE0-D3(BJ)": 111.7, "r²SCAN-D4": 69.2, "LC-ωPBE-D3(BJ)": 159.8, "ωB97M-V in C-PCM": 134.3}, {"member": "Ge(SiH₃)(OH)₂–SiH₃", "ωB97M-V": 110.2, "PBE0-D3(BJ)": 111.4, "r²SCAN-D4": 102.2, "LC-ωPBE-D3(BJ)": 129.6, "CCSD(T)": 121.4, "ωB97M-V in C-PCM": 112.8}], "agreement": {"margin": 4.0, "all methods": {"on_each_member's_sign": {"agree": 3, "disagree": 0}, "on_each_pair's_order": {"agree": 0, "disagree": 2, "too_close_to_tell": 1}}, "PBE0-D3(BJ) against ωB97M-V": {"on_each_member's_sign": {"agree": 3, "disagree": 0}, "on_each_pair's_order": {"agree": 0, "disagree": 0, "too_close_to_tell": 3}, "mean_difference": -13.7, "mean_absolute_difference_as_percent_of_the_mean_size": 11.5, "mean_absolute_difference_in_changes_between_members_as_percent_of_their_mean_size": 90.3}, "r²SCAN-D4 against ωB97M-V": {"on_each_member's_sign": {"agree": 3, "disagree": 0}, "on_each_pair's_order": {"agree": 0, "disagree": 2, "too_close_to_tell": 1}, "mean_difference": -45.6, "mean_absolute_difference_as_percent_of_the_mean_size": 36.2, "mean_absolute_difference_in_changes_between_members_as_percent_of_their_mean_size": 230.2}, "LC-ωPBE-D3(BJ) against ωB97M-V": {"on_each_member's_sign": {"agree": 3, "disagree": 0}, "on_each_pair's_order": {"agree": 2, "disagree": 0, "too_close_to_tell": 1}, "mean_difference": 24.7, "mean_absolute_difference_as_percent_of_the_mean_size": 19.6, "mean_absolute_difference_in_changes_between_members_as_percent_of_their_mean_size": 33.5}, "ωB97M-V in C-PCM against ωB97M-V": {"on_each_member's_sign": {"agree": 3, "disagree": 0}, "on_each_pair's_order": {"agree": 2, "disagree": 0, "too_close_to_tell": 1}, "mean_difference": 1.77, "mean_absolute_difference_as_percent_of_the_mean_size": 1.4, "mean_absolute_difference_in_changes_between_members_as_percent_of_their_mean_size": 5.2}, "CCSD(T) against ωB97M-V": {"on_each_member's_sign": {"agree": 2, "disagree": 0}, "on_each_pair's_order": {"agree": 0, "disagree": 1}, "mean_difference": -4.9, "mean_absolute_difference_as_percent_of_the_mean_size": 13.1, "mean_absolute_difference_in_changes_between_members_as_percent_of_their_mean_size": 129.8}}}, {"quantity": "the free energy of the whole reaction with the neutral reagent, between separate molecules with no explicit water at 25 °C, in kJ/mol", "methods_and_checks": ["Each cluster is a free molecule, whose name gives the bond that breaks after a dash, or as atoms 1 and 2 of its SMILES, and one step's rate isn't a film's etch rate. The functionals' values are def2-TZVPD single points by PySCF 2.15.1, in SMD water unless another continuum is named, on B3LYP-D4's structures, which a learned potential proposed, and with B3LYP-D4's vibrations. Any CCSD(T) is Psi4 1.11's DLPNO, with MP2's correction to the basis limit and ωB97M-V's solvation. The separate reactants are the cluster alone, and the etchant with its waters, each at 1 mol/L but for water, which is pure.", "Against eight measured equilibria, ωB97M-V's net reactions are 28 kJ/mol (109%) too favourable for the four in which HF replaces a borate's OH, and 6 (47%) off on average for the rest."], "members": [{"member": "Si(SiH₃)(OH)₂–SiH₃", "ωB97M-V": -546.1, "PBE0-D3(BJ)": -519.1, "r²SCAN-D4": -534.9, "LC-ωPBE-D3(BJ)": -534.3, "CCSD(T)": -556.0, "ωB97M-V in C-PCM": -548.6}, {"member": "Si(GeH₃)(OH)₂–GeH₃", "ωB97M-V": -470.1, "PBE0-D3(BJ)": -449.2, "r²SCAN-D4": -461.9, "LC-ωPBE-D3(BJ)": -463.4, "CCSD(T)": -476.9, "ωB97M-V in C-PCM": -467.3}, {"member": "Ge(SiH₃)(OH)₂–SiH₃", "ωB97M-V": -456.6, "PBE0-D3(BJ)": -434.8, "r²SCAN-D4": -448.8, "LC-ωPBE-D3(BJ)": -449.6, "CCSD(T)": -465.3, "ωB97M-V in C-PCM": -457.1}], "agreement": {"margin": 4.0, "all methods": {"on_each_member's_sign": {"agree": 3, "disagree": 0}, "on_each_pair's_order": {"agree": 3, "disagree": 0}}, "PBE0-D3(BJ) against ωB97M-V": {"on_each_member's_sign": {"agree": 3, "disagree": 0}, "on_each_pair's_order": {"agree": 3, "disagree": 0}, "mean_difference": 23.2, "mean_absolute_difference_as_percent_of_the_mean_size": 4.7, "mean_absolute_difference_in_changes_between_members_as_percent_of_their_mean_size": 6.8}, "r²SCAN-D4 against ωB97M-V": {"on_each_member's_sign": {"agree": 3, "disagree": 0}, "on_each_pair's_order": {"agree": 3, "disagree": 0}, "mean_difference": 9.07, "mean_absolute_difference_as_percent_of_the_mean_size": 1.8, "mean_absolute_difference_in_changes_between_members_as_percent_of_their_mean_size": 3.8}, "LC-ωPBE-D3(BJ) against ωB97M-V": {"on_each_member's_sign": {"agree": 3, "disagree": 0}, "on_each_pair's_order": {"agree": 3, "disagree": 0}, "mean_difference": 8.5, "mean_absolute_difference_as_percent_of_the_mean_size": 1.7, "mean_absolute_difference_in_changes_between_members_as_percent_of_their_mean_size": 5.7}, "CCSD(T) against ωB97M-V": {"on_each_member's_sign": {"agree": 3, "disagree": 0}, "on_each_pair's_order": {"agree": 3, "disagree": 0}, "mean_difference": -8.47, "mean_absolute_difference_as_percent_of_the_mean_size": 1.7, "mean_absolute_difference_in_changes_between_members_as_percent_of_their_mean_size": 3.5}, "ωB97M-V in C-PCM against ωB97M-V": {"on_each_member's_sign": {"agree": 3, "disagree": 0}, "on_each_pair's_order": {"agree": 3, "disagree": 0}, "mean_difference": -0.0667, "mean_absolute_difference_as_percent_of_the_mean_size": 0.4, "mean_absolute_difference_in_changes_between_members_as_percent_of_their_mean_size": 5.9}}}]}